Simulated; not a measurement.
{"formula": "C4H8F4MoN2O4Zn", "space_group": "P3_121", "property": "spin–orbit splittings at the band edges", "method": {"name": "r²SCAN with spin–orbit coupling", "program": "dft", "known_error": "In our tests on 11 semiconductors with no atom heavier than tellurium, r²SCAN's split-off energies were typically 5% under the measured ones (in Carrier and Wei, arXiv:cond-mat/0403409), while its gaps are usually too narrow, and its spin splittings have had only one test against measurement (Sakano et al., arXiv:1205.3005)."}, "notes": ["The bands, and so the gap, were made self-consistent with spin–orbit coupling, with no atom moved.", "Coordinates of k are in the reciprocal axes of the conventional cell.", "The remaining notes are on the crystal's structure and ground state.", "The gap in r²SCAN+rVV10 is typically 20 to 30% too narrow, by our tests."], "structure": {"cell": {"a": 7.169, "c": 16.018}, "sites": [["N", "3a", 0.0737, 0, "1/3"], ["N", "3a", 0.4623, 0, "1/3"], ["H", "6c", 0.0534, 0.3669, 0.4062], ["H", "6c", 0.0396, 0.8896, 0.4555], ["H", "6c", 0.1063, 0.4958, 0.7888], ["H", "6c", 0.1638, 0.5361, 0.9401], ["Zn", "3a", 0.7689, 0, "1/3"], ["Mo", "3b", 0.4612, 0, "5/6"], ["C", "6c", 0.0587, 0.3944, 0.734], ["C", "6c", 0.0593, 0.2009, 0.7341], ["O", "6c", 0.103, 0.3815, 0.9334], ["O", "6c", 0.1665, 0.6915, 0.1131], ["F", "6c", 0.1556, 0.8433, 0.7805], ["F", "6c", 0.1933, 0.5082, 0.2577]], "relaxed_in": "r²SCAN+rVV10", "starting_structure": "a measured one from the Crystallography Open Database"}, "values": {"r²SCAN_gap_without_the_coupling_eV": 3.0, "r²SCAN_gap_with_the_coupling_eV": 2.99, "valence_top_at": "Γ", "conduction_bottom_at": "near k = (0.11, 0.03, 0.5)", "valence_spin_splitting_meV": 0, "valence_spin_splitting_coefficient_α_eV_Å": "under 0.05", "conduction_spin_splitting_meV": 5, "conduction_spin_splitting_coefficient_α_eV_Å": "under 0.05"}, "ground_state": {"method": "r²SCAN+rVV10", "program": "dft", "energy_above_hull_meV_per_atom": 142, "magnetic_order": "none"}, "notes_on_the_results": {"notes": ["Without the coupling, the valence edge at Γ has three levels within 94 meV. With it, the second pair of levels there lies 93 meV lower than the first, and the third 94 meV lower. The closest fit to one threefold level has a split-off energy of 1.5 meV. That doesn't count as a value, since unrelated levels can fit so small an energy by chance.", "Without the coupling, the conduction edge isn't a threefold level that lies clear of the other bands, so it gets no split-off energy.", "Spins at the valence edge: the band's two branches lie within 1 meV of each other. Near Γ they have no splitting that is linear in k, or one with a coefficient under 0.05 eV Å.", "Spins at the conduction edge: the band's two branches lie 5.2 meV apart. The edge lies 0.129 Å⁻¹ from A, where time reversal makes them meet, and 1.2 meV lower than the band there. Near A they have no splitting that is linear in k, or one with a coefficient under 0.05 eV Å. The fit gives about 0.024, which is too small to be resolved here."]}, "run_times": {"this_property": ["r²SCAN single point, 2 runs (72 atoms): 14 s (36 k-points) and 22 s (81 k-points) on 16 vCPUs (AMD EPYC).", "r²SCAN single point with band energies, 2 runs (72 atoms, 36 k-points): 19 s (bands at 15 k-points) and 19 s (bands at 6 k-points) on 16 vCPUs (AMD EPYC).", "r²SCAN+SOC single point with band energies (72 atoms, 36 k-points, with a search for the band edges over many further k-points): 3.0 min on 16 vCPUs (AMD EPYC).", "Together these used 69 vCPU-minutes."]}}